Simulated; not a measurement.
{"reaction": "Rh(hfac)(CO)2 → Rh(CO)2 + hfac", "what": "Loss of hfac from dicarbonyl(hexafluoroacetylacetonato)rhodium as a radical, in the gas", "ligands": {"hfac": "hexafluoroacetylacetonato", "CO": "carbonyl"}, "about": "Each species is calculated as one uncharged molecule in vacuum, in its lowest form found, whatever its form in a real solid, liquid or vapour. Molecules are chosen to fill series, and some have never been made.", "series": ["Loss of X from Rh(CO)2X as a radical, in the gas"], "method": {"program": "The DFT code, in Gaussian basis sets, with all electrons and scalar relativity (X2C).", "structures": "Shapes, conformers and spins were searched with the learned potential OrbMol-v2. The lowest few of each spin were then relaxed in PBE0-D3(BJ), which also gave the harmonic vibrations. That used x2c-TZVPPall on C and H, and the energies' basis on other atoms.", "energies": "Single points on those structures, each with a search for lower electronic states, in x2c-TZVPPall (quadruple zeta from K on) with added diffuse functions, and with no counterpoise correction. Open shells are unrestricted, and so is a singlet where that lowers it. Each species has the spin that is lowest in ωB97M-V, which is the main method. ωB97M(2) is a double hybrid. Its second-order term can fail badly for a partly filled d shell, above all in the first row.", "CCSD(T)": "On restricted Hartree–Fock orbitals, in x2c-TZVPPall, plus MP2's change on going to x2c-QZVPPall with added diffuse functions. Hf to Hg instead have cc-pwCVTZ-PP and cc-pwCVQZ-PP, with core potentials. The valence is correlated, with any shells just under it, and the rest is frozen. It isn't extrapolated to a complete basis.", "thermal_terms": "An ideal gas at 1 bar, of rigid rotors with PBE0-D3(BJ)'s unscaled harmonic vibrations. The entropy of modes under about 100 cm⁻¹ is damped by Grimme's formula. Only one conformer counts, so entropies and free energies of floppy molecules are rough. All the methods share these terms, and the spin–orbit shift.", "charges_and_bond_orders": "Intrinsic charges and spin populations come from the DFT code's own form of intrinsic atomic orbitals, and bond orders are Wiberg–Mayer indices in similar orbitals.", "spin_orbit_coupling": "Its shift is that of self-consistent two-component PBE0, in a triple-zeta basis with spin–orbit core potentials on heavy atoms. A light degenerate radical has its first-order lowering instead, and a free F, Cl or Br atom has its hydride's shift plus that lowering (an atom's from the DFT code's built-in PBE atom)."}, "check_against_measurements": "This reaction counts as unchecked, as the check had too few cases like it. On 30 measured transition metals' bond enthalpies (nearly all to F, Cl or methyl, and none of them to Zr or Hf), ωB97M-V is off by a mean of 18 kJ/mol (4.8%), and passes the marks that were set beforehand.", "check_of_the_search": "Of 139 random reactions that were searched again, with 2.5 times the effort and other random starts, 0 of 263 species and 2 of 32 saddles came out over 4 kJ/mol lower. The largest fall in a barrier was 41 kJ/mol (13%). The reaction enthalpies moved by a mean of 0.1 kJ/mol (0.04%). That leaves out 1 whose repeat hadn't ended.", "products_less_reactants": {"enthalpy_at_298_K_kJ_per_mol": {"ωB97M-V": 427.4, "PBE0-D3(BJ)": 422.3, "r²SCAN-D4": 435.8, "ωB97M(2)": 453.6, "CCSD(T)": 444.7}, "agreement": "The 5 values agree on its sign. They span 31 kJ/mol, or 7% of ωB97M-V's.", "its_parts_kJ_per_mol": {"ωB97M-V electronic energy": 441.9, "spin–orbit shift": -0.2, "PBE0-D3(BJ) zero-point energy": -17.2, "heating to 298 K": 2.9}, "PBE0-D3(BJ)_entropy_at_298_K_J_per_mol_K": 231, "ωB97M-V_Gibbs_energy_at_1_bar_kJ_per_mol": {"298 K": 358, "500 K": 310, "700 K": 261}, "D3(BJ)_dispersion's_part_of_PBE0's_value_kJ_per_mol": 12.1}, "the_broken_bond_in_PBE0-D3(BJ)": {"ligand": "hfac", "binds": "by 2 of its 2 possible donor atoms", "distances_Å": {"Rh–O": [2.036, 2.036]}, "sum_of_those_bonds'_orders": 0.6, "ligand's_intrinsic_charge_e": -0.57, "ligand's_Bader_charge_e": -0.67, "electronic_energy_to_part_the_unrelaxed_fragments_kJ_per_mol": 496, "their_relaxation_afterwards_kJ_per_mol": {"the rest": -25, "the ligand": -34}}, "ceilings_on_the_rate": {"method": "A rough ceiling, as no path was searched: the equilibrium constant, times the rate at which the two products would rejoin if every collision of hard spheres 5 Å across did so, and at most kT/h. A barrier to rejoining, a change of spin or the need to line up makes the real rate lower, perhaps by powers of ten. It's the forward rate alone, in the high-pressure limit, so a small molecule at a reactor's pressure can be far slower, and a surface far faster. The rates aren't checked against measurements, and an error of 10 kJ/mol changes one 8-fold at 300 °C. The methods share their entropies, whose error can be tenfold too, and isn't in the spread.", "200 °C": {"log10_of_the_rate_per_s": {"ωB97M-V": -25.3, "PBE0-D3(BJ)": -24.7, "r²SCAN-D4": -26.2, "ωB97M(2)": -28.2, "CCSD(T)": -27.2}, "spread_across_methods_in_powers_of_ten": 3.5, "in_ωB97M-V": {"set_by": "the products' parting", "ΔH_kJ_per_mol": 427, "log10_of_the_prefactor_of_exp(−ΔH/RT)_per_s": 21.8}}, "300 °C": {"log10_of_the_rate_per_s": {"ωB97M-V": -17.0, "PBE0-D3(BJ)": -16.6, "r²SCAN-D4": -17.8, "ωB97M(2)": -19.4, "CCSD(T)": -18.6}, "spread_across_methods_in_powers_of_ten": 2.9, "in_ωB97M-V": {"set_by": "the products' parting", "ΔH_kJ_per_mol": 426, "log10_of_the_prefactor_of_exp(−ΔH/RT)_per_s": 21.8}}, "400 °C": {"log10_of_the_rate_per_s": {"ωB97M-V": -11.2, "PBE0-D3(BJ)": -10.8, "r²SCAN-D4": -11.9, "ωB97M(2)": -13.2, "CCSD(T)": -12.6}, "spread_across_methods_in_powers_of_ten": 2.4, "in_ωB97M-V": {"set_by": "the products' parting", "ΔH_kJ_per_mol": 425, "log10_of_the_prefactor_of_exp(−ΔH/RT)_per_s": 21.8}}}, "species": [{"species": "Rh(hfac)(CO)2", "name": "dicarbonyl(hexafluoroacetylacetonato)rhodium", "formula": "C7HF6O4Rh", "spin": "singlet", "spins_tried": ["singlet", "triplet"], "starts_relaxed": {"by the learned potential": 30, "by DFT, until clearly higher": 5}, "in_PBE0-D3(BJ)": {"bonds_to_the_centre": [{"ligand": "hfac", "count": 1, "binds": "by 2 of its 2 possible donor atoms", "distances_Å": {"Rh–O": [2.036, 2.036]}, "sum_of_those_bonds'_orders": 0.6, "ligand's_intrinsic_charge_e": -0.57}, {"ligand": "CO", "count": 2, "distances_Å": {"Rh–C": 1.841}, "bond_order": 1.02, "relaxed_force_constant_N_per_m": 329, "ligand's_intrinsic_charge_e": 0.04}], "angles_degrees": {"C–Rh–C": [89], "C–Rh–O": [91, 180], "O–Rh–O": [89]}, "centre's_charge_e": {"intrinsic": 0.5, "Bader": 0.74}, "dipole_moment_D": 0.53, "highest_filled_level_eV": -7.58, "orbital_gap_eV": 4.64, "zero_point_energy_kJ_per_mol": 224.3, "entropy_at_298_K_J_per_mol_K": 555, "strongest_harmonic_infrared_bands_[cm⁻¹,km/mol]": [[1204, 490], [1243, 483], [1281, 441], [2137, 807], [2197, 750]], "atoms_Å": "Rh 0.000 0.000 0.000; F 0.792 -4.846 -2.098; C 0.132 -3.695 -2.230; F -1.172 -3.964 -2.213; F 0.436 -3.181 -3.420; C 0.477 -2.690 -1.120; O -0.146 -1.608 -1.240; C 1.396 -3.058 -0.145; C 1.756 -2.201 0.888; C 2.780 -2.684 1.926; F 3.209 -3.922 1.682; F 3.838 -1.876 1.934; F 2.237 -2.670 3.142; O 1.353 -1.035 1.114; H 1.843 -4.036 -0.192; C 0.132 1.455 1.120; O 0.215 2.350 1.812; C -1.224 0.937 -1.007; O -1.978 1.513 -1.628"}}, {"species": "Rh(CO)2", "name": "dicarbonylrhodium", "formula": "C2O2Rh", "spin": "doublet", "⟨S²⟩_in_ωB97M-V": 0.756, "starts_relaxed": {"by the learned potential": 16, "by DFT, until clearly higher": 6}, "in_PBE0-D3(BJ)": {"bonds_to_the_centre": [{"ligand": "CO", "count": 2, "distances_Å": {"Rh–C": 1.852}, "bond_order": 1.1, "relaxed_force_constant_N_per_m": 277, "ligand's_intrinsic_charge_e": -0.1}], "angles_degrees": {"C–Rh–C": [100]}, "centre's_charge_e": {"intrinsic": 0.19, "Bader": 0.28}, "centre's_intrinsic_spin_population": 0.61, "dipole_moment_D": 2.75, "highest_filled_level_eV": -6.34, "orbital_gap_eV": 3.27, "zero_point_energy_kJ_per_mol": 40.0, "entropy_at_298_K_J_per_mol_K": 326, "strongest_harmonic_infrared_bands_[cm⁻¹,km/mol]": [[301, 4], [458, 61], [483, 5], [2065, 1310], [2124, 434]], "atoms_Å": "Rh 0.000 0.000 0.000; C 1.160 1.246 -0.731; O 1.948 2.029 -0.992; C 0.567 0.034 1.763; O 1.051 0.195 2.785"}}, {"species": "hfac", "name": "the neutral radical of the hexafluoroacetylacetonato ligand", "formula": "C5HF6O2", "smiles": "[O]C(=CC(=O)C(F)(F)F)C(F)(F)F", "spin": "doublet", "⟨S²⟩_in_ωB97M-V": 0.775}], "run_times": ["search over shapes, conformers and spins, with the learned potential OrbMol-v2, 3 runs (5 to 19 atoms): 16 to 195 s each on 4 vCPUs (AMD EPYC).", "PBE0-D3(BJ) relaxations and vibrations, in the DFT code (19 atoms): 836 s on 16 vCPUs (AMD EPYC).", "single points in four functionals, with PBE0's charges and bond orders, in the DFT code (19 atoms): 452 s on 16 vCPUs (AMD EPYC).", "PBE0-D3(BJ) relaxations and vibrations, in the DFT code (5 atoms): 636 s on 4 vCPUs (AMD EPYC).", "single points in four functionals, with PBE0's charges and bond orders, in the DFT code (5 atoms): 73 s on 4 vCPUs (AMD EPYC).", "PBE0-D3(BJ) relaxations and vibrations, in the DFT code (14 atoms): 222 s on 8 vCPUs (AMD EPYC).", "single points in four functionals, with PBE0's charges and bond orders, in the DFT code (14 atoms): 73 s on 8 vCPUs (AMD EPYC).", "PBE0 single points without and with spin–orbit coupling, in the DFT code, 2 runs (14 to 19 atoms): 35 to 154 s each on 8 vCPUs (AMD EPYC).", "CCSD(T) in a triple-zeta basis, and MP2 in a quadruple-zeta one, in the DFT code (19 atoms): 59 s on one H200.", "PBE0 single points without and with spin–orbit coupling, in the DFT code (5 atoms): 27 s on 4 vCPUs (AMD EPYC).", "CCSD(T) in a triple-zeta basis, and MP2 in a quadruple-zeta one, in the DFT code (5 atoms): 133 s on 8 vCPUs (AMD EPYC).", "CCSD(T) in a triple-zeta basis, and MP2 in a quadruple-zeta one, in the DFT code (14 atoms): 47 s on one H100.", "PBE0-D3(BJ) single points of the two unrelaxed fragments, in the DFT code (14 atoms): 16 s on 8 vCPUs (AMD EPYC)."]}